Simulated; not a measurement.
{"formula": "TlZnPO4", "space_group": "P2_1", "property": "orbital make-up of the electronic states", "method": {"name": "r²SCAN, with Löwdin's projections of the states", "program": "our DFT code", "known_error": "In our tests on 61 crystals, our DFT code and VASP agreed within 0.05 eV on a centre and 1 point on a share nine times in ten, but another choice of orbitals often changes a share by 10 to 60% of itself, and typically moves a centre by 0.1 eV, or by 0.3 for an early metal's d and 0.7 for a metal's p."}, "notes": ["Our DFT code projects the states on free atoms' orbitals, made orthogonal by Löwdin's method, and our own script averages over energy, so counts and shares are approximate.", "A shell's centre is the mean energy of the middle 80% of its filled states, over all its element's atoms, and its marks are the means around their 10% and 90% points. Its count includes its share of the bonds, so a formally empty shell has one too.", "What a shell has below the lowest energy that is counted, as in the 2s bands of N, O and F, is left out, so its count can be short.", "In our tests against measurement (in arXiv:1505.05245 and arXiv:2007.11150), r²SCAN put the d states of Zn and Cd 1.6 to 3.2 eV too high.", "Energies are from the valence-band top, and states are counted down to −12 eV, or −17 for Tl 6s and Zn 3d. A shell may have gaps between its marks, so its centre is a mean and needn't be a level. Weight in a distant band can pull a mark far out, and the centre too.", "The shares of the highest filled and the lowest empty state are means over any states that are degenerate with them. Those within 0.3 eV can differ, since a flatter band nearby can outweigh that state.", "The rest of the states lies in shells that aren't named, such as most elements' outer s, or in no orbital, as between the atoms. Most metals' empty p shells aren't projected on, so their neighbours' counts and shares take in part of that weight.", "These states are calculated without spin–orbit coupling, which would split Tl 6p.", "The remaining notes are on the crystal's structure and ground state.", "The gap in r²SCAN is typically 20 to 30% too narrow, by our tests.", "With spin–orbit coupling a gap in r²SCAN is usually too narrow, so it needn't be nearer the real one than the gap without."], "structure": {"cell": {"a": 8.756, "b": 5.48, "c": 8.774, "beta": 90.91}, "sites": [["Tl", "2a", 0.0022, 0, 0.1888], ["Tl", "2a", 0.4953, 0.5201, 0.6809], ["Zn", "2a", 0.1731, 0.0118, 0.5975], ["Zn", "2a", 0.3286, 0.4863, 0.0742], ["P", "2a", 0.1912, 0.5118, 0.4005], ["P", "2a", 0.3072, 0.9891, 0.9316], ["O", "2a", 0.0321, 0.492, 0.3234], ["O", "2a", 0.2012, 0.3554, 0.5464], ["O", "2a", 0.2191, 0.7803, 0.0105], ["O", "2a", 0.2199, 0.23, 0.9583], ["O", "2a", 0.2264, 0.7809, 0.44], ["O", "2a", 0.3128, 0.4193, 0.2887], ["O", "2a", 0.3206, 0.9357, 0.7601], ["O", "2a", 0.467, 0.0111, 0.0063]], "relaxed_in": "r²SCAN", "starting_structure": "a calculated one from the Materials Project"}, "values": {"filled_shells": {"Tl 6s": {"electrons_per_atom": 1.9, "centre_eV": -2.43, "lower_mark_eV": -5.0, "upper_mark_eV": -0.2}, "Tl 6p": {"electrons_per_atom": 0.5, "centre_eV": -3.17, "lower_mark_eV": -6.2, "upper_mark_eV": -0.9}, "Zn 3d": {"electrons_per_atom": 9.9, "centre_eV": -4.15, "lower_mark_eV": -5.8, "upper_mark_eV": -2.1}, "P 3p": {"electrons_per_atom": 1.1, "centre_eV": -5.23, "lower_mark_eV": -6.4, "upper_mark_eV": -2.6}, "O 2p": {"electrons_per_atom": 5.1, "centre_eV": -2.97, "lower_mark_eV": -6.6, "upper_mark_eV": -0.5}}, "shares_within_0.3_eV_of_the_valence_band_top_percent": {"O 2p": 70, "Tl 6s": 23, "Zn 3d": 4, "Tl 6p": 1, "the rest": 2}, "shares_within_0.3_eV_of_the_conduction_band_bottom_percent": {"Tl 6p": 73, "O 2p": 6, "Tl 6s": 1, "P 3p": 1, "the rest": 18}, "shares_of_the_highest_filled_state_percent": {"O 2p": 66, "Tl 6s": 27, "Zn 3d": 4, "Tl 6p": 1, "the rest": 2}, "shares_of_the_lowest_empty_state_percent": {"Tl 6p": 73, "O 2p": 5, "P 3p": 1, "the rest": 21}}, "ground_state": {"method": "r²SCAN", "program": "our DFT code", "energy_above_hull_meV_per_atom": 0, "magnetic_order": "none"}, "run_times": {"this_property": ["Our DFT code, r²SCAN single point with density of states (28 atoms, 45 k-points, 490-point k-mesh for the density of states): 2.1 min on 16 vCPUs (AMD EPYC)."]}}